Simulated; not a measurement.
{"formula": "Sr2Au3Sn4Ge", "space_group": "P-4m2", "property": "Bader charges", "method": {"name": "r²SCAN, with Bader's analysis of the density", "program": "our DFT code", "known_error": "In our tests on over 100 crystals, our DFT code's and VASP's mean charges of an element differed by 0.01 e in the median, and by about 0.3 e at most, in perchlorates, where our DFT code's match a calculation with all the electrons."}, "notes": ["Sites are numbered by element in the order of the structure's list, and are given only where an element's atoms differ by 0.05 e or more.", "A Bader charge is not an oxidation state: in a salt it's usually smaller, and in an alloy it also counts how the atoms share the space.", "Our own script averages the atoms' charges, and gives any maximum of the density on a bond between two like atoms of a non-metal or metalloid to those atoms.", "Electrons between the atoms, as in an electride, count as an atom's unless the density has a maximum there.", "The values leave out spin–orbit coupling.", "The remaining notes are on the crystal's structure and ground state.", "r²SCAN puts grey tin, the reference for Sn, about 0.1 eV per atom too far below white tin, the metal (against the real difference in Mehl et al., arXiv:2010.07168). So a metal's formation energy can be about 0.1 eV too high for each Sn atom, as our fit to measured intermetallics also finds, with a wide scatter. That changes its energy above the hull only where elemental Sn is a competing phase."], "structure": {"cell": {"a": 4.727, "c": 11.361}, "sites": [["Sr", "2g", 0, 0.5, 0.2436], ["Au", "1a", 0, 0, 0], ["Au", "2g", 0, 0.5, 0.6359], ["Sn", "1c", 0.5, 0.5, 0.5], ["Sn", "1d", 0, 0, 0.5], ["Sn", "2g", 0, 0.5, 0.8707], ["Ge", "1b", 0.5, 0.5, 0]], "relaxed_in": "r²SCAN", "starting_structure": "a calculated one from the Alexandria database"}, "values": {"mean_charges_e": {"Sr": 1.46, "Au": -1.12, "Sn": 0.21, "Ge": -0.41}, "charges_of_unlike_sites_e": {"Au1": -1.01, "Au2": -1.17, "Sn1": 0.25, "Sn2": 0.27, "Sn3": 0.17}, "mean_basin_volumes_Å3": {"Sr": 20.7, "Au": 29.2, "Sn": 25.2, "Ge": 24.2}}, "ground_state": {"method": "r²SCAN", "program": "our DFT code", "energy_above_hull_meV_per_atom": 32, "magnetic_order": "none"}, "run_times": {"this_property": ["Our DFT code, r²SCAN single point with Bader charges (10 atoms, 384 k-points): 38 s on 4 vCPUs (AMD EPYC)."]}}